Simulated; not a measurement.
{"formula": "NbRu3Ga2", "space_group": "P4/mmm", "property": "Mössbauer parameters", "of": {"nucleus": "99Ru"}, "method": {"name": "r²SCAN", "program": "dft", "known_error": "In our tests its isomer shifts missed 11 measured ones by 0.06 mm/s on average, of a range of 1.9."}, "notes": ["The parameters are for atoms at rest. Velocities are for the γ ray of 89.4 keV. The coupling is eQVzz, for the excited level's tabulated quadrupole moment Q of +231 mb (Stone, IAEA, INDC(NDS)-0833, 2021). A site's number counts its element's sites in the structure's order.", "The isomer shift is against Ru metal, from the density at the nucleus by a straight line that is fitted to the measured shifts of 11 sites. Four of those are complex ions, which we calculated in salts of our own choice. We haven't compared this nucleus's calculated couplings with measured ones."], "values": {"sites": {"Ru1": {"isomer_shift_mm_per_s": -0.62, "quadrupole_coupling_mm_per_s": -0.26, "Vzz_1e21_V_per_m2": -3.35, "asymmetry": 0, "Vzz_axis": "along c"}, "Ru2": {"isomer_shift_mm_per_s": -0.28, "quadrupole_coupling_mm_per_s": -0.5, "Vzz_1e21_V_per_m2": -6.46, "asymmetry": 0, "Vzz_axis": "along c (towards a neighbouring Ru)"}}, "mean_isomer_shift_mm_per_s": -0.39}, "structure": {"cell": {"a": 3.097, "c": 8.954}, "sites": [["Nb", "1a", 0, 0, 0], ["Ru", "1d", 0.5, 0.5, 0.5], ["Ru", "2h", 0.5, 0.5, 0.1706], ["Ga", "2g", 0, 0, 0.3419]], "relaxed_in": "r²SCAN", "starting_structure": "a calculated one from the Alexandria database"}, "ground_state": {"method": "r²SCAN", "program": "dft", "energy_above_hull_meV_per_atom": 78, "magnetic_order": "none"}, "notes_on_the_results": {"notes": ["By Löwdin's projections, Ru1's d orbitals hold 7.55 electrons, and dxy + dx²−y² − (dxz + dyz)/2 − dz² is 0.00, with z along the axis of Vzz; Ru2's d orbitals hold 7.39 electrons, and dxy + dx²−y² − (dxz + dyz)/2 − dz² is −0.08, with z along the axis of Vzz. These counts move charge from anions to cations, so they compare only between sites with like neighbours, and to about 0.03 electron. A positive imbalance makes Vzz more positive, but uneven p orbitals, which aren't counted, often outweigh it."]}, "run_times": {"this_property": ["r²SCAN single point with electric field gradients (6 atoms, 4,732 k-points): 11 s on 16 vCPUs (AMD EPYC).", "r²SCAN single point with electric field gradients (6 atoms, 2,250 k-points): 24 s on 4 vCPUs (AMD EPYC).", "r²SCAN single point (6 atoms, 968 k-points): 11 s on 4 vCPUs (AMD EPYC).", "Together these used 5.3 vCPU-minutes."]}}